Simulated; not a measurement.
{"formula": "Ca3AlSb3", "space_group": "Pnma", "property": "dielectric response", "method": {"name": "r²SCAN perturbation theory for the field, and r²SCAN+rVV10 finite displacements for the vibrations, at 0 K", "program": "dft", "known_error": "In our tests against measurements, in r²SCAN, electronic permittivities of main-group and closed-shell compounds were typically 4% too high (65 crystals), and static ones under 20 were 4% off (85, mostly measured at room temperature)."}, "notes": ["In our tests on crystals that have gaps under 1.5 eV and no Pb or Bi, the electronic permittivity was up to 40% off.", "The indices and the reflectance, at normal incidence, hold well below the gap and above the vibrations, and the polarisability is by Clausius and Mossotti's relation. A single permittivity is a mean over directions, and the single index and the reflectance follow from the mean electronic permittivity. The principal indices are listed lowest first, and the birefringence is their spread.", "Tensors have x along a and y in the plane of a and b, and a Born tensor is that of the atom at its site's listed position, with a row for each direction of the field. An element's sites are numbered in the structure's order.", "The listed frequencies are harmonic, at Γ and transverse, with each degenerate set given once. Stability away from Γ wasn't calculated.", "The values leave out spin–orbit coupling.", "The remaining notes are on the crystal's structure and ground state.", "Without spin–orbit coupling, a narrow gap in r²SCAN+rVV10 of a compound of Sb, Te, Hg or Tl can be too wide as well as too narrow.", "With spin–orbit coupling a gap in r²SCAN+rVV10 is usually too narrow, so it needn't be nearer the real one than the gap without."], "caution": "Some of these results are doubtful; see the notes after them.", "values": {"static_permittivity": 17.1, "electronic_permittivity": 10.3, "ionic_permittivity": 6.82, "refractive_index": 3.2, "principal_refractive_indices": [3.137, 3.226, 3.249], "birefringence": 0.111, "reflectance_below_the_gap": 0.275, "electronic_polarisability_Å3_per_formula_unit": 37.0, "static_permittivity_tensor": [[16.2, 0, 0], [0, 16.9, 0], [0, 0, 18.2]], "electronic_permittivity_tensor": [[9.84, 0, 0], [0, 10.6, 0], [0, 0, 10.4]], "born_charges_e": [{"site": "Ca1", "mean": 2.47, "tensor": [[2.77, 0, -0.37], [0, 2.24, 0], [-0.59, 0, 2.39]]}, {"site": "Ca2", "mean": 2.05, "tensor": [[2.07, 0, -0.26], [0, 2.39, 0], [-0.06, 0, 1.68]]}, {"site": "Ca3", "mean": 2.44, "tensor": [[2.15, 0, -0.38], [0, 2.36, 0], [0.16, 0, 2.8]]}, {"site": "Al", "mean": 2.02, "tensor": [[1.78, 0, 0.01], [0, 2.46, 0], [-0.36, 0, 1.83]]}, {"site": "Sb1", "mean": -3.04, "tensor": [[-2.78, 0, -0.24], [0, -3.75, 0], [-0.16, 0, -2.6]]}, {"site": "Sb2", "mean": -2.96, "tensor": [[-2.93, 0, -0.1], [0, -2.39, 0], [0.27, 0, -3.55]]}, {"site": "Sb3", "mean": -2.98, "tensor": [[-3.06, 0, -0.02], [0, -3.31, 0], [0.44, 0, -2.56]]}], "infrared_active_frequencies_cm-1": [53, 60, 64, 78, 79, 87, 94, 95, 101, 107, 121, 122, 132, 133, 143, 145, 147, 153, 160, 165, 171, 178, 187, 187, 200, 200, 217, 258, 260, 268, 300, 304], "permittivity_that_each_adds": [0.0, 0.01, 0.18, 0.08, 0.12, 0.08, 0.0, 0.09, 0.01, 0.04, 0.1, 0.67, 0.03, 0.06, 0.52, 0.03, 0.46, 0.46, 0.82, 0.18, 0.19, 0.76, 0.17, 1.2, 0.0, 0.03, 0.0, 0.17, 0.23, 0.03, 0.09, 0.01], "other_optical_frequencies_cm-1": [44, 48, 53, 58, 59, 64, 67, 68, 72, 75, 77, 80, 83, 87, 90, 90, 97, 99, 102, 122, 122, 126, 139, 140, 146, 148, 150, 154, 154, 160, 165, 165, 166, 172, 172, 180, 183, 184, 189, 197, 201, 207, 255, 261, 261, 262, 271, 307, 307], "highest_polar_longitudinal_frequency_cm-1": 305}, "structure": {"cell": {"a": 12.851, "b": 4.486, "c": 14.225}, "sites": [["Ca", "4c", 0.0597, 0.25, 0.111], ["Ca", "4c", 0.2723, 0.25, 0.2797], ["Ca", "4c", 0.3492, 0.25, 0.9956], ["Al", "4c", 0.0667, 0.25, 0.7029], ["Sb", "4c", 0.0402, 0.25, 0.3509], ["Sb", "4c", 0.1128, 0.25, 0.8898], ["Sb", "4c", 0.2556, 0.25, 0.6194]], "relaxed_in": "r²SCAN+rVV10", "starting_structure": "a calculated one from the Materials Project"}, "ground_state": {"method": "r²SCAN+rVV10", "program": "dft", "energy_above_hull_meV_per_atom": 0, "magnetic_order": "none"}, "notes_on_the_results": {"notes": ["The least direct gap is only 0.57 eV in r²SCAN+rVV10, whose gaps are usually too narrow, so the electronic permittivity and the figures that grow with it may be too large. In our tests r²SCAN's ε∞ was 7% above measurement in GaAs, but 29% in Cu₂O, whose band edge has d states.", "Of the 6.82 that the ions add to the mean permittivity, 1.20 comes from the vibration at 187 cm⁻¹ (kinetic energy 75% Ca and 22% Sb), 0.82 from that at 160 cm⁻¹ (74% Ca and 25% Sb) and 0.76 from that at 178 cm⁻¹ (77% Ca and 22% Sb). The lowest vibration that adds 0.1 or more is at 64 cm⁻¹ (84% Sb and 13% Ca), and adds 0.18. The polar vibrations' mean frequency, weighted by what each adds and taken over inverse squares, is 141 cm⁻¹.", "The lowest optical vibration's kinetic energy is 76% Sb and 21% Ca, and the highest one's 87% Al.", "The structure's symmetry forbids piezoelectricity.", "The remaining notes are on the crystal's structure and ground state.", "The ground state's band edges weren't searched for again with spin–orbit coupling, so its gap with that may be too wide."]}, "run_times": {"this_property": ["r²SCAN+rVV10 finite-difference Γ-point phonons with their ground state (28 atoms, 60 k-points): 12 min on 16 vCPUs (AMD EPYC).", "r²SCAN DFPT permittivity and Born charges with their ground state (28 atoms, 60 k-points, further k-points of its own for the field's response): 2.8 min on 16 vCPUs (Intel Xeon 6975P-C).", "Together these used 3.9 vCPU-hours."]}}